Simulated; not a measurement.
{"formula": "SrRhV2O8", "space_group": "P-3m1", "property": "electric field gradients and quadrupole couplings", "method": {"name": "r²SCAN", "program": "dft", "known_error": "In our tests on 74 crystals, none a known magnet or with a U, 83 quadrupole couplings lay typically 10% from the measured ones, but small ones can be far off, and in four salts with nearly degenerate d orbitals Fe's Mössbauer splittings were mostly 1.6 to 3 times too large."}, "notes": ["The gradients are for atoms at rest. Vzz is the tensor's principal value of largest size. A coupling is the size of eQVzz/h, for the isotope's tabulated quadrupole moment Q (Stone, IAEA, INDC(NDS)-0833, 2021). A site's number counts its element's sites in the structure's order.", "The gradients are those of the magnetic state, whose order, uneven filling of the orbitals or slight distortion can give a site a gradient or an asymmetry that the structure's symmetry forbids. Where it makes a site's atoms differ, the largest is given. An NQR line leaves out the hyperfine field of that order, which would split it.", "The remaining notes are on the crystal's structure and ground state.", "Without a U, r²SCAN can turn an insulating oxide or halide with moments into a metal.", "r²SCAN can give a metal moments that are too large, or that the real one lacks, and can choose the wrong order."], "caution": "Some of these results are doubtful; see the notes after them.", "values": {"sites": {"Sr": {"Vzz_1e21_V_per_m2": -10.5, "asymmetry": 0.0, "isotope": "87Sr", "quadrupole_coupling_size_MHz": 77.4, "highest_NQR_line_MHz": 12.9}, "Rh": {"Vzz_1e21_V_per_m2": -6.82, "asymmetry": 0.0}, "V": {"Vzz_1e21_V_per_m2": -0.53, "asymmetry": 0.0, "Vzz_axis": "along c (towards a neighbouring O)", "isotope": "51V", "quadrupole_coupling_size_MHz": 0.672, "highest_NQR_line_MHz": 0.144}, "O1": {"Vzz_1e21_V_per_m2": 0.74, "asymmetry": 0.0, "isotope": "17O", "quadrupole_coupling_size_MHz": 0.459, "highest_NQR_line_MHz": 0.138}, "O2": {"Vzz_1e21_V_per_m2": 7.82, "asymmetry": 0.46, "isotope": "17O", "quadrupole_coupling_size_MHz": 4.84, "highest_NQR_line_MHz": 1.4}}}, "structure": {"cell": {"a": 5.5, "c": 6.702}, "sites": [["Sr", "1a", 0, 0, 0], ["Rh", "1b", 0, 0, 0.5], ["V", "2d", "1/3", "2/3", 0.2446], ["O", "2d", "1/3", "2/3", 0.9998], ["O", "6i", 0.1599, 0.8401, 0.3194]], "relaxed_in": "r²SCAN", "starting_structure": "a calculated one from the Alexandria database"}, "ground_state": {"method": "r²SCAN", "program": "dft", "energy_above_hull_meV_per_atom": 92, "magnetic_order": "ferromagnetic", "kind_of_order_is_decided_in_this_method": false}, "notes_on_the_results": {"notes": ["By Löwdin's projections, V's d orbitals hold 3.30 electrons, and dxy + dx²−y² − (dxz + dyz)/2 − dz² is −0.14, with z along the axis of Vzz. These counts move charge from anions to cations, so they compare only between sites with like neighbours, and to about 0.03 electron. A positive imbalance makes Vzz more positive, but uneven p orbitals, which aren't counted, often outweigh it.", "At Sr, Rh, O1 and O2, a coarser mesh of k-points may change the gradient by up to a quarter, or by 0.04 × 10²¹ V/m² where it is small.", "The remaining notes are on the crystal's structure and ground state.", "The magnetic order is undecided, since the lowest states are too close to rank with confidence.", "The Rh ions lie on a symmetry axis and, by a rough count from the net moment, may have their d level partly filled. Uniform strains that split it led to no clearly lower state, but no run started from a Jahn–Teller distortion that alternates from ion to ion. So r²SCAN could have missed a gap that needs such a distortion, or an order of the orbitals or charges.", "The ground state's Fermi level lies about 0.4 eV below a gap of about 1.6 eV, with 1 hole between them for every 12 atoms.", "The ground state leaves out spin–orbit coupling, which is strong on Rh, and can change or remove the moments, and with them the order and any gap."]}, "run_times": {"this_property": ["r²SCAN single point with electric field gradients, 2 runs (12 atoms, spin-polarised): 17 s (486 k-points) and 23 s (1,152 k-points) on 16 vCPUs (AMD EPYC).", "r²SCAN single point (12 atoms, 486 k-points, spin-polarised): 23 s on 16 vCPUs (AMD EPYC).", "Together these used 17 vCPU-minutes."]}}